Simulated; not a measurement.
{"formula": "Ni2NbSn", "space_group": "Fm-3m", "property": "sound speeds, the Debye temperature, and rough estimates of the thermal conductivity", "method": {"name": "Christoffel's equation for sound, starting from the crystal as relaxed in PBEsol", "program": "dft", "run_in": "PBEsol", "by_quantity": ["Debye temperature, longitudinal speed of sound, transverse speed of sound: PBEsol, from the elastic constants"], "in_general": "The elastic constants, from strained cells in the ground state's own method, give the speeds and the Debye temperature. Cahill's model gives the conductivity of a glass, and Slack's formula a rough one for the crystal, with no scattering calculated and the anharmonicity guessed from Poisson's ratio. In our test on 51 measured crystals, with r²SCAN's elastic constants, Slack's was typically off by a factor of 2.6, either way. The ground state's own program gives the stresses. Our own scripts fit the elastic constants to them, and apply the published formulas."}, "structure": {"cell": {"a": 6.118}, "sites": [["Ni", "8c", 0.25, 0.25, 0.25], ["Nb", "4a", 0, 0, 0], ["Sn", "4b", 0.5, 0.5, 0.5]], "relaxed_in": "PBEsol", "starting_structure": "a measured one from the Crystallography Open Database"}, "values": {"longitudinal_sound_speed_of_a_polycrystal_in_km/s": 5.09, "shear_sound_speed_of_a_polycrystal_in_km/s": 2.06, "Debye_mean_of_the_sound_speeds_in_km/s": 2.23, "highest_sound_speed_in_any_direction_in_km/s": 5.64, "lowest_sound_speed_in_any_direction_in_km/s": 1.17, "acoustic_impedance_of_a_polycrystal_in_MRayl": 48.6, "Debye_temperature_from_the_elastic_constants_in_K": 273, "least_lattice_thermal_conductivity_at_300_K_by_Cahill's_model_in_W/(m_K)": 0.78, "lattice_thermal_conductivity_at_300_K_by_Slack's_formula_in_W/(m_K)": null}, "notes_on_the_results": {"notes": ["Sound, from the elastic constants by the DFT code's PBEsol: in a polycrystal 5.09 km/s lengthwise and 2.06 in shear, from a bulk modulus of 193 GPa, a shear modulus of 40.5 GPa and a density of 9.54 g/cm³. Its acoustic impedance is 48.6 MRayl.", "The three waves' speeds in km/s are 4.70, 2.94 and 2.94 along a. Over all directions they range from 1.17 to 5.64.", "Debye temperature: 273 K, from a mean speed of 2.23 km/s, which is over the single crystal's directions and weights the slowest waves most.", "Cahill's model gives 0.78 W/(m K) at 300 K for the conductivity that its lattice would have as a glass, which is roughly the least that it could have.", "In PBEsol it is a metal, whose electrons carry and scatter heat, so Slack's estimate is left out."]}, "run_times": {"this_calculation": ["PBEsol relaxation in a fixed cell for the elastic constants, 2 runs (4 atoms, 17×17×17 k-mesh, 3 steps): 13 s each on 16 vCPUs (AMD EPYC)."]}}